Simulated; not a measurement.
{"formula": "CaYPt10", "space_group": "Pmmm", "property": "orbital make-up of the electronic states", "method": {"name": "r²SCAN, with Löwdin's projections of the states", "program": "our DFT code", "known_error": "In our tests on 61 crystals, our DFT code and VASP agreed within 0.05 eV on a centre and 1 point on a share nine times in ten, but another choice of orbitals often changes a share by 10 to 60% of itself, and typically moves a centre by 0.1 eV, or by 0.3 for an early metal's d and 0.7 for a metal's p."}, "notes": ["Our DFT code projects the states on free atoms' orbitals, made orthogonal by Löwdin's method, and our own script averages over energy, so counts and shares are approximate.", "A shell's centre is the mean energy of the middle 80% of its filled states, over all its element's atoms, and its marks are the means around their 10% and 90% points. Its count includes its share of the bonds, so a formally empty shell has one too.", "Energies are from the Fermi level, and states are counted down to −12 eV, or −17 for Y 4d. A shell may have gaps between its marks, so its centre is a mean and needn't be a level. Weight in a distant band can pull a mark far out, and the centre too.", "Densities of states are of both spins, and are converged to about 5%, except beside narrow peaks and in dips. Those at the Fermi level are averaged over about 0.1 eV, so beside a steep edge they take in its tail.", "The rest of the states lies in shells that aren't named, such as most elements' outer s, or in no orbital, as between the atoms. Most metals' empty p shells aren't projected on, so their neighbours' counts and shares take in part of that weight.", "The empty d shell of Ca is projected on for the shares, and not for the counts.", "The d shells of Ca and Y are wide enough to take in part of the neighbours' states, so their weight in the filled states and at the Fermi level can be too high.", "These states are calculated without spin–orbit coupling, which would split Pt 5d."], "values": {"filled_shells": {"Y 4d": {"electrons_per_atom": 1.8, "centre_eV": -3.29, "lower_mark_eV": -6.2, "upper_mark_eV": -0.9}, "Pt 5d": {"electrons_per_atom": 9.0, "centre_eV": -3.38, "lower_mark_eV": -5.9, "upper_mark_eV": -1.1}}, "states_at_the_fermi_level_per_eV_per_atom": 0.65, "mean_states_per_eV_per_atom_in_ranges_from_the_fermi_level": {"−1.5 to 0 eV": 1.02, "−0.3 to 0 eV": 0.55, "0 to 0.3 eV": 0.63, "0 to 1.5 eV": 0.47}, "shares_at_the_fermi_level_percent": {"Pt 5d": 82, "Y 4d": 3, "Ca 3d": 1, "the rest": 14}, "states_at_the_fermi_level_per_eV_per_atom_of_its_element": {"Ca 3d": 0.1, "Y 4d": 0.2, "Pt 5d": 0.65}}, "structure": {"cell": {"a": 4.415, "b": 5.328, "c": 9.227}, "sites": [["Ca", "1a", 0, 0, 0], ["Y", "1g", 0, 0.5, 0.5], ["Pt", "1d", 0.5, 0, 0.5], ["Pt", "1f", 0.5, 0.5, 0], ["Pt", "2q", 0, 0, 0.3349], ["Pt", "2r", 0, 0.5, 0.1688], ["Pt", "4v", 0.5, 0.2515, 0.2522]], "relaxed_in": "r²SCAN", "starting_structure": "a calculated one from the Alexandria database"}, "ground_state": {"method": "r²SCAN", "program": "our DFT code", "energy_above_hull_meV_per_atom": 0, "magnetic_order": "none"}, "notes_on_the_results": {"notes": ["Within 1.5 eV of the Fermi level the density of states, per eV and atom and averaged over about 0.1 eV, is highest (2.15) at the lower end of that range. Within 1.5 eV of the Fermi level it is lowest (0.26) at +0.85 eV."]}, "run_times": {"this_property": ["Our DFT code, r²SCAN single point with density of states, 2 runs (12 atoms, 224 k-points, 1,365-point k-mesh for the density of states): 41 to 48 s each on 16 vCPUs (AMD EPYC).", "Of these, the runs added for the analysis of the shells (methods run: r²SCAN) used 11 vCPU-minutes.", "Of these, the runs added for the analysis of the Fermi level (methods run: r²SCAN) used 13 vCPU-minutes.", "A calculation may also rest on runs that weren't added for it."]}}